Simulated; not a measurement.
{"formula": "Mg2VO4", "space_group": "I4_1/amd", "property": "infrared spectrum", "method": {"name": "PBEsol+U (U = 2.4 eV on V), from the harmonic vibrations at Γ and the Born charges", "program": "dft", "known_error": "In our tests of r²SCAN on 200 measured infrared and Raman lines of 41 crystals, half of the frequencies were within 1.6% and nine in ten within 7%, soft ones worst, but no intensity was compared with a measurement; none of those tests was in PBEsol+U."}, "notes": ["By symmetry, the optical modes are 2A1g + 3B1g + B2g + 4Eg, seen in Raman spectra alone; 4A2u + 6Eu, seen in infrared spectra alone; and 2A1u + A2g + 2B1u + 4B2u, seen in neither.", "The lines are at their harmonic, transverse frequencies. Stability away from Γ wasn't calculated. Only some are described one by one, mostly the strongest. Intensities are areas, averaged over directions and for a mole of the formula as it's written. A relative one has the largest as 100, and is null where symmetry forbids the line. Brackets give the direction of the field that is absorbed. Only the main shares of the kinetic energy are given. A line with no motion named may still stretch bonds.", "The remaining notes are on the crystal's structure and ground state.", "A real form can lie above another if it is made at high pressure or temperature. DFT can also misrank two forms, as r²SCAN puts rutile above anatase, and hcp Co above bcc.", "r²SCAN+U can choose the wrong magnetic order, or give one to a crystal that really has none.", "A U can give moments to a compound with one d electron that really has none, as it does the metal SrVO₃, and VO₂, whose ions really pair."], "caution": "The crystal's structure or ground state is in some doubt; see the notes after the results.", "values": {"infrared_active_lines": 10, "strongest_line_cm-1": 361, "its_intensity_km_per_mol": 2485, "total_intensity_km_per_mol": 6179, "highest_polar_longitudinal_frequency_cm-1": 815, "lines": [{"frequency_cm-1": 187, "symmetry": "Eu (⊥ c)", "relative_intensity": 1, "raman_active": false, "kinetic_energy": "Mg 71%, O 26%"}, {"frequency_cm-1": 208, "symmetry": "Eu (⊥ c)", "relative_intensity": 13, "raman_active": false, "kinetic_energy": "O 36%, V 34%, Mg 31%", "motion": "bends VO₄ groups"}, {"frequency_cm-1": 361, "symmetry": "Eu (⊥ c)", "relative_intensity": 100, "raman_active": false, "kinetic_energy": "Mg 65%, O 33%", "motion": "stretches Mg–O"}, {"frequency_cm-1": 380, "symmetry": "A2u (∥ c)", "relative_intensity": 35, "raman_active": false, "kinetic_energy": "Mg 56%, O 44%", "motion": "stretches Mg–O"}, {"frequency_cm-1": 589, "symmetry": "Eu (⊥ c)", "relative_intensity": 62, "raman_active": false, "kinetic_energy": "O 65%, V 28%", "motion": "stretches V–O antisymmetrically"}, {"frequency_cm-1": 674, "symmetry": "A2u (∥ c)", "relative_intensity": 36, "raman_active": false, "kinetic_energy": "O 62%, V 36%", "motion": "stretches V–O antisymmetrically"}, {"frequency_cm-1": 761, "symmetry": "A1g", "relative_intensity": null, "raman_active": true, "kinetic_energy": "O 100%", "motion": "stretches V–O symmetrically"}], "all_absorbing_lines_cm-1": [187, 208, 269, 361, 380, 393, 415, 427, 589, 674], "their_relative_intensities": [1, 13, 1, 100, 35, 1, 0, 1, 62, 36]}, "structure": {"origin_choice": 2, "cell": {"a": 5.84, "c": 8.467}, "sites": [["Mg", "8c", 0, 0, 0], ["V", "4b", 0, 0.25, 0.375], ["O", "16h", 0, 0.0018, 0.2454]], "relaxed_in": "r²SCAN+U (U = 1 eV on V)", "starting_structure": "a calculated one from the Materials Project"}, "ground_state": {"method": "r²SCAN+U", "program": "dft", "energy_above_hull_meV_per_atom": 43, "magnetic_order": "ferromagnetic", "kind_of_order_is_decided_in_this_method": false}, "notes_on_the_results": {"notes": ["Perturbation theory here doesn't take r²SCAN+U with spin, so the crystal was relaxed again in PBEsol+U, with a U of 2.4 eV on V. These results are for that crystal, and the structure that is given is the one from which it began. The new cell is 0.2% larger, and its gap on the k-mesh is 0.70 eV.", "The Born charges, as means over directions and each element's atoms, are 2.40 for Mg, 3.68 for V and −2.12 for O.", "The remaining notes are on the crystal's structure and ground state.", "Another structure of this formula, one built by analogy in space group Imma, lies 29 meV per atom below the crystal.", "The magnetic order is undecided, since the lowest states are too close to rank with confidence.", "The gap depends on the order: in r²SCAN+U and on the same k-points, another state, with opposed spins and no net moment, has a gap that is 0.11 eV wider."]}, "run_times": {"this_property": ["PBEsol+U single point, 5 runs (14 atoms, spin-polarised): from 2 s (75 k-points, light settings) to 12 s (8×8×8 k-mesh) on 4 vCPUs (AMD EPYC), summing to 23 s.", "PBEsol+U search for the lowest filling of the orbitals, 2 runs (14 atoms, 16 k-points, spin-polarised, light settings): 2 to 17 s each on 4 vCPUs (AMD EPYC).", "PBEsol+U relaxation (14 atoms, 5×5×5 k-mesh, spin-polarised, 5 steps): 18 s on 4 vCPUs (AMD EPYC).", "PBEsol+U relaxation (14 atoms, 7×7×7 k-mesh, spin-polarised, 2 steps): 15 s on 16 vCPUs (Intel Xeon).", "PBEsol+U single point with band energies (14 atoms, 7×7×7 k-mesh, bands at 96 k-points, spin-polarised): 6 s on 16 vCPUs (AMD EPYC).", "PBEsol+U single point with band energies, 2 runs (14 atoms, 7×7×7 k-mesh, spin-polarised): 8 s (bands at 18 k-points) and 8 s (bands at 6 k-points) on 4 vCPUs (AMD EPYC).", "PBEsol+U DFPT Γ-point phonons, permittivity and Born charges with their ground state (14 atoms, 7×7×7 k-mesh, spin-polarised): 5.7 min on 16 vCPUs (AMD EPYC).", "Together these used 1.7 vCPU-hours."]}}